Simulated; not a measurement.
{"formula": "LaRh2", "space_group": "Fd-3m", "property": "magnetic order and moments", "units": {"net spin moment": "μB per formula unit"}, "notes": ["The measured volume is a single paper's, mostly at room temperature, and other papers' can differ from it by 1 or 2%.", "A ground state's magnetic order is among collinear orders.", "A ground state's net spin moment is of the spins alone.", "A hybrid's magnetic order is among a few collinear orders from r²SCAN's search.", "The starting structure is a measured one from the Crystallography Open Database, with 6 atoms in the primitive cell.", "Each ground state has the lowest of a few collinear magnetic orders, which needn't be the real crystal's.", "A method without structure_from relaxed the crystal itself. Its time sums all of its runs on this crystal, with any search of magnetic orders. A method with structure_from starts from that ground state, whose runs its time leaves out, and so does one with relaxed_again_from, which then relaxes the crystal by its own method. Runs on elements and free atoms, which many crystals share, are mostly left out too. Machines differ, so like runs' times can differ severalfold. K-points are counted before symmetry."], "calculated": {"the local density approximation": [{"method": "LDA", "program": "our DFT code", "values": {"magnetic order": "none", "net spin moment": 0.0}, "volume_above_measured_percent": -4.3, "vCPU_hours": 0.054, "longest_run": "Our DFT code, LDA single point (6 atoms, 5×5×5 k-mesh, spin-polarised): 7 s on 4 vCPUs (AMD EPYC)"}], "GGAs": [{"method": "AM05", "program": "VASP 6.6.1", "values": {"magnetic order": "none", "net spin moment": 0.0}, "volume_above_measured_percent": -2.3}, {"method": "BLYP", "program": "our DFT code", "values": {"magnetic order": "none", "net spin moment": 0.0}, "volume_above_measured_percent": 9.1, "vCPU_hours": 0.057, "longest_run": "Our DFT code, BLYP single point (6 atoms, 5×5×5 k-mesh, spin-polarised): 7 s on 4 vCPUs (AMD EPYC)"}, {"method": "PBE", "program": "VASP 6.6.1", "values": {"magnetic order": "none", "net spin moment": 0.0}, "volume_above_measured_percent": 2.8}, {"method": "PBE", "program": "our DFT code", "values": {"magnetic order": "none", "net spin moment": 0.0}, "volume_above_measured_percent": 2.8, "vCPU_hours": 0.063, "longest_run": "Our DFT code, PBE relaxation (6 atoms, 7×7×7 k-mesh, 5 steps): 9 s on 4 vCPUs (AMD EPYC)"}, {"method": "PBEsol", "program": "our DFT code", "values": {"magnetic order": "none", "net spin moment": 0.0}, "volume_above_measured_percent": -1.9, "vCPU_hours": 0.052, "longest_run": "Our DFT code, PBEsol single point with band energies (6 atoms, 432 k-points, bands at 72 k-points): 7 s on 4 vCPUs (AMD EPYC)"}, {"method": "PBEsol", "program": "VASP 6.6.1", "values": {"magnetic order": "none", "net spin moment": 0.0}, "volume_above_measured_percent": -1.9}, {"method": "revPBE", "program": "our DFT code", "values": {"magnetic order": "none", "net spin moment": 0.0}, "volume_above_measured_percent": 4.5, "vCPU_hours": 0.056, "longest_run": "Our DFT code, revPBE single point (6 atoms, 9×9×9 k-mesh): 7 s on 4 vCPUs (AMD EPYC)"}, {"method": "RPBE", "program": "our DFT code", "values": {"magnetic order": "none", "net spin moment": 0.0}, "volume_above_measured_percent": 5.3, "vCPU_hours": 0.056, "longest_run": "Our DFT code, RPBE single point (6 atoms, 5×5×5 k-mesh, spin-polarised): 7 s on 4 vCPUs (AMD EPYC)"}], "GGAs with dispersion forces": [{"method": "BEEF-vdW", "program": "VASP 6.6.1", "values": {"magnetic order": "none", "net spin moment": 0.0}, "volume_above_measured_percent": 4.7}, {"method": "optB86b-vdW", "program": "VASP 6.6.1", "values": {"magnetic order": "none", "net spin moment": 0.0}, "volume_above_measured_percent": 0.2}, {"method": "optB88-vdW", "program": "VASP 6.6.1", "values": {"magnetic order": "none", "net spin moment": 0.0}, "volume_above_measured_percent": 2.6}, {"method": "PBE+D3", "program": "our DFT code", "values": {"magnetic order": "none", "net spin moment": 0.0}, "volume_above_measured_percent": -0.9, "vCPU_hours": 0.059, "longest_run": "Our DFT code, PBE+D3 relaxation (6 atoms, 7×7×7 k-mesh, 5 steps): 9 s on 4 vCPUs (AMD EPYC)"}, {"method": "rev-vdW-DF2", "program": "VASP 6.6.1", "values": {"magnetic order": "none", "net spin moment": 0.0}, "volume_above_measured_percent": 0.5}, {"method": "revPBE+D3", "program": "our DFT code", "values": {"magnetic order": "none", "net spin moment": 0.0}, "volume_above_measured_percent": -2.3, "vCPU_hours": 0.059, "longest_run": "Our DFT code, revPBE+D3 relaxation (6 atoms, 7×7×7 k-mesh, 5 steps): 10 s on 4 vCPUs (AMD EPYC)"}, {"method": "rVV10", "program": "VASP 6.6.1", "values": {"magnetic order": "none", "net spin moment": 0.0}, "volume_above_measured_percent": 5.9}, {"method": "vdW-DF-cx", "program": "VASP 6.6.1", "values": {"magnetic order": "none", "net spin moment": 0.0}, "volume_above_measured_percent": -1.5}, {"method": "vdW-DF2", "program": "VASP 6.6.1", "values": {"magnetic order": "none", "net spin moment": 0.0}, "volume_above_measured_percent": 13.0}, {"method": "vdW-DF3-opt2", "program": "VASP 6.6.1", "values": {"magnetic order": "none", "net spin moment": 0.0}, "volume_above_measured_percent": 0.2}], "meta-GGAs": [{"method": "LAK", "program": "VASP 6.6.1", "values": {"magnetic order": "none", "net spin moment": 0.0}, "volume_above_measured_percent": 7.3}, {"method": "MS2", "program": "VASP 6.6.1", "values": {"magnetic order": "none", "net spin moment": 0.0}, "volume_above_measured_percent": -1.3}, {"method": "revTPSS", "program": "VASP 6.6.1", "values": {"magnetic order": "none", "net spin moment": 0.0}, "volume_above_measured_percent": -1.3}, {"method": "r²SCAN", "program": "our DFT code", "values": {"magnetic order": "none", "net spin moment": 0.0}, "volume_above_measured_percent": 0.9, "vCPU_hours": 0.062, "longest_run": "Our DFT code, r²SCAN relaxation (6 atoms, 7×7×7 k-mesh, 5 steps): 10 s on 4 vCPUs (AMD EPYC)"}, {"method": "r²SCAN", "program": "VASP 6.6.1", "values": {"magnetic order": "none", "net spin moment": 0.0}, "volume_above_measured_percent": 0.9}, {"method": "r²SCAN", "program": "ABINIT 10.8.3", "values": {"magnetic order": "none", "net spin moment": 0.0}, "volume_above_measured_percent": 1.3}, {"method": "r²SCAN+D3", "program": "our DFT code", "values": {"magnetic order": "none", "net spin moment": 0.0}, "volume_above_measured_percent": -0.7, "vCPU_hours": 0.066, "longest_run": "Our DFT code, r²SCAN+D3 single point (6 atoms, 5×5×5 k-mesh, spin-polarised): 9 s on 4 vCPUs (AMD EPYC)"}, {"method": "r²SCAN+D4", "program": "our DFT code", "values": {"magnetic order": "none", "net spin moment": 0.0}, "volume_above_measured_percent": -0.2, "vCPU_hours": 0.07, "longest_run": "Our DFT code, r²SCAN+D4 single point (6 atoms, 7×7×7 k-mesh, spin-polarised, light settings): 9 s on 4 vCPUs (AMD EPYC)"}, {"method": "r²SCAN+rVV10", "program": "our DFT code", "values": {"magnetic order": "none", "net spin moment": 0.0}, "volume_above_measured_percent": -0.4, "vCPU_hours": 0.073, "longest_run": "Our DFT code, r²SCAN+rVV10 relaxation (6 atoms, 7×7×7 k-mesh, 5 steps): 12 s on 4 vCPUs (AMD EPYC)"}, {"method": "SCAN", "program": "VASP 6.6.1", "values": {"magnetic order": "none", "net spin moment": 0.0}, "volume_above_measured_percent": -0.2}], "hybrid functionals": [{"method": "B3LYP", "program": "our DFT code", "values": {"magnetic order": "none", "net spin moment": 0.0}, "volume_above_measured_percent": 5.3, "vCPU_hours": 0.77, "longest_run": "Our DFT code, B3LYP relaxation (6 atoms, 5×5×5 k-mesh, 5 steps): 53 s on 16 vCPUs (AMD EPYC)"}, {"method": "HSE06", "program": "our DFT code", "values": {"magnetic order": "none", "net spin moment": 0.0}, "volume_above_measured_percent": -0.4, "vCPU_hours": 0.62, "longest_run": "Our DFT code, HSE06 single point (6 atoms, 5×5×5 k-mesh, spin-polarised): 43 s on 16 vCPUs (Intel Xeon)"}, {"method": "HSE06", "program": "VASP 6.6.1", "qualified_as": {"magnetic order": "with moments that are too faint to trust"}, "values": {"magnetic order": "ferromagnetic", "net spin moment": 0.18}, "volume_above_measured_percent": -0.2}, {"method": "HSE06+D3", "program": "our DFT code", "values": {"magnetic order": "none", "net spin moment": 0.0}, "volume_above_measured_percent": -5.3, "vCPU_hours": 1.1, "longest_run": "Our DFT code, HSE06+D3 single point (6 atoms, 5×5×5 k-mesh): 75 s on 16 vCPUs (Intel Xeon)"}, {"method": "HSEsol", "program": "our DFT code", "values": {"magnetic order": "none", "net spin moment": 0.0}, "volume_above_measured_percent": -3.2, "vCPU_hours": 0.98, "longest_run": "Our DFT code, HSEsol single point (6 atoms, 5×5×5 k-mesh): 62 s on 16 vCPUs (Intel Xeon)"}, {"method": "PBE0", "program": "our DFT code", "values": {"magnetic order": "none", "net spin moment": 0.0}, "volume_above_measured_percent": -0.3, "vCPU_hours": 1.1, "longest_run": "Our DFT code, PBE0 relaxation (6 atoms, 5×5×5 k-mesh, 4 steps): 90 s on 16 vCPUs (AMD EPYC)"}, {"method": "r²SCAN0", "program": "our DFT code", "values": {"magnetic order": "none", "net spin moment": 0.0}, "volume_above_measured_percent": -1.2, "vCPU_hours": 0.95, "longest_run": "Our DFT code, r²SCAN0 relaxation (6 atoms, 5×5×5 k-mesh, 5 steps): 84 s on 16 vCPUs (Intel Xeon)"}, {"method": "r²SCANh", "program": "our DFT code", "values": {"magnetic order": "none", "net spin moment": 0.0}, "volume_above_measured_percent": 0.0, "vCPU_hours": 1.0, "longest_run": "Our DFT code, r²SCANh relaxation (6 atoms, 5×5×5 k-mesh, 4 steps): 79 s on 16 vCPUs (AMD EPYC)"}]}, "without_a_value": [{"methods": ["r²SCAN-L in VASP"], "why": "Our set-up doesn't run it."}, {"methods": ["OFR2 in VASP"], "why": "Our set-up doesn't run it."}]}